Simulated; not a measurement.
{"formula": "TlTaS3", "space_group": "Pnma", "property": "an insulator's gap by self-consistent GW, with excitons in the screening", "method": {"name": "QSGW with the vertex, starting from the crystal as relaxed in r²SCAN", "program": "Our DFT code; VASP 6.6.1", "in_general": "Quasiparticle self-consistent GW, with a vertex that adds the attraction between electrons and holes to its screening, and so removes most of plain QSGW's excess. A like method missed measured gaps by 0.3 eV on average over 101 crystals (Großmann and colleagues, 2025). Spin–orbit coupling and phonons, which both narrow gaps, are left out. Our DFT code calculates the first step and VASP the further cycles. Our own scripts extrapolate the first step in plane waves and k-points, add the cycles' change, corrected for their coarse mesh, and interpolate onto denser bands."}, "values": {"band_gap_by_QSGW_with_the_vertex_in_eV": null, "least_direct_gap_by_QSGW_with_the_vertex_in_eV": null}, "structure": {"cell": {"a": 9.34, "b": 3.519, "c": 14.456}, "sites": [["Tl", "4c", 0.0253, 0.25, 0.1726], ["Ta", "4c", 0.3389, 0.25, 0.9305], ["S", "4c", 0.2461, 0.25, 0.7875], ["S", "4c", 0.3082, 0.25, 0.5], ["S", "4c", 0.479, 0.25, 0.0982]], "relaxed_in": "r²SCAN", "starting_structure": "a measured one from the Crystallography Open Database"}, "notes_on_the_results": {"notes": ["QSGW with the vertex: no result. The GW run didn't finish.", "Plain QSGW, by VASP on top of our DFT code's G₀W₀ and without spin–orbit coupling or phonons, does give a gap. Between the two edge states HSE06 gives a gap of 1.10 eV, one step of GW from it gives 1.40 and QSGW gives 1.48. The last figure's numerical error is about ±0.20 eV. Spin–orbit coupling on Ta and Tl can narrow the gap by tenths of an eV or more where their p or d states form a band edge, above all a degenerate one."]}, "run_times": {"this_calculation": ["Our DFT code, G₀W₀@HSE06 quasiparticle energies with their ground state (20 atoms, 12 k-points, 1,167 bands, 100 eV screening cutoff): 77 s on 16 vCPUs (AMD EPYC).", "Our DFT code, G₀W₀@HSE06 quasiparticle energies with their ground state (20 atoms, 24 k-points, 1,167 bands, 100 eV screening cutoff): 79 s on 60 vCPUs (AMD EPYC).", "Our DFT code, G₀W₀@r²SCAN quasiparticle energies with their ground state, 2 runs (20 atoms, 3 k-points): 30 s (1,167 bands, 100 eV screening cutoff) and 48 s (1,293 bands, 105 eV screening cutoff) on 4 vCPUs (AMD EPYC).", "Our DFT code, G₀W₀@r²SCAN quasiparticle energies with their ground state (20 atoms, 3 k-points, 2,419 bands, 165 eV screening cutoff): 74 s on 16 vCPUs (Intel Xeon).", "Our DFT code, G₀W₀@r²SCAN quasiparticle energies with their ground state (20 atoms, 3 k-points, 4,655 bands, 260 eV screening cutoff): 91 s on 60 vCPUs (AMD EPYC).", "Our DFT code, r²SCAN single point with band energies, 2 runs (20 atoms, 60 k-points): 12 s (bands at 9 k-points) and 15 s (bands at 1 k-point) on 4 vCPUs (AMD EPYC)."]}}